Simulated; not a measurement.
{"formula": "AgIn0.25Al0.75Te2", "space_group": "I-42d", "property": "random alloy", "of": {"alloy": "AgIn1-xAlxTe2", "x": 0.75}, "method": {"name": "r²SCAN+rVV10 on a special quasirandom cell of 80 atoms, at 0 K and without the entropy of mixing; the gap is HSE06's without spin–orbit coupling, self-consistent on one k-point, plus what a dense mesh adds in the end members, and with degenerate band edges averaged", "program": "The DFT code, and icet 4.0 for the arrangement", "known_error": "In our tests on 14 alloys of tetrahedral semiconductors, the gap (with spin–orbit coupling, where that was calculated) was on average 0.2 eV narrower than the measured one (mostly at low temperature); outside the nitrides the bowing was on average 0.1 eV off, and usually too small; and six alloys' interaction parameters lay on average 0.03 eV from those fitted to phase diagrams, usually above."}, "notes": ["The gap with spin–orbit coupling is HSE06's, less the 0.16 eV that the coupling takes from the end members' gaps in r²SCAN+rVV10, in proportion.", "The distances are means over each shared site's 4 nearest atoms.", "The formation energy is relative to fcc Ag, fcc Al, fcc In and trigonal Te."], "structure": {"cell": {"a": 6.375, "c": 12.206}, "sites": [["Ag", "4a", 0, 0, 0], [{"In": 0.25, "Al": 0.75}, "4b", 0, 0, 0.5], ["Te", "8d", 0.2644, 0.25, 0.125]], "relaxed_in": "r²SCAN+rVV10", "starting_structure": "one between the relaxed AgInTe2 and AgAlTe2, both begun in the structure of AgInTe2, which is a measured one from the Crystallography Open Database"}, "values": {"band_gap_eV": 1.75, "band_gap_with_spin_orbit_eV": 1.59, "gap_type": "direct", "valence_top_at": "Γ", "conduction_bottom_at": "Γ", "bowing_at_this_x_eV": 0.46, "end_members_gaps_in_this_structure_eV": {"AgInTe2": 0.99, "AgAlTe2": 2.12}, "mixing_energy_meV_per_atom": 2.1, "interaction_parameter_eV_per_shared_site": 0.045, "formation_energy_eV_per_atom": -0.378, "density_g_per_cm3": 5.52, "volume_Å3_per_atom": 31.01, "volume_above_vegards_law_percent": 0.0, "mean_nearest_neighbour_distances_Å": {"In–Te": 2.79, "Al–Te": 2.63}}, "ground_state": {"method": "r²SCAN+rVV10", "program": "dft", "energy_above_hull_meV_per_atom": 2}, "notes_on_the_results": {"notes": ["The structure is the supercell's average, in AgInTe2's symmetry, and the atoms lie up to 0.24 Å from its sites. A learned potential took the relaxation's first steps, and DFT finished it."]}, "run_times": {"this_property": ["r²SCAN+rVV10 single point, 4 runs (8 atoms): from 6 s (32 k-points, spin-polarised) to 13 s (128 k-points) on 4 vCPUs, summing to 37 s.", "r²SCAN+rVV10 relaxation (8 atoms, 75 k-points, 4 steps): 10 s on 4 vCPUs (AMD EPYC 9R45).", "r²SCAN+rVV10 single point with band energies, 2 runs (8 atoms, 5×5×5 k-mesh): 11 s (bands at 3 k-points) and 65 s (bands at 61 k-points) on 4 vCPUs.", "r²SCAN+rVV10+SOC single point with band energies, 2 runs (8 atoms, 75 k-points): 10 s (bands at 9 k-points) and 49 s (with a search for the band edges over many further k-points) on 16 vCPUs.", "The learned potential PET-MAD, first guess at the structure, which DFT may not use (8 atoms): 14 s on 4 vCPUs (AMD EPYC).", "r²SCAN+rVV10 single point, 5 runs (8 atoms): from 10 s (36 k-points, spin-polarised) to 16 s (80 k-points) on 4 vCPUs (AMD EPYC), summing to 62 s.", "r²SCAN+rVV10 relaxation, 2 runs (8 atoms): 12 s (32 k-points, 4 steps) and 13 s (36 k-points, 5 steps) on 4 vCPUs (AMD EPYC).", "r²SCAN+rVV10 relaxation (80 atoms, 2×2×2 k-mesh, 5 steps): 1.8 min on 16 vCPUs (AMD EPYC).", "r²SCAN+rVV10 single point with band energies, 4 runs (8 atoms): from 7 s (10 k-points, bands at 4 k-points) to 17 s (36 k-points, bands at 49 k-points) on 4 vCPUs (AMD EPYC), summing to 40 s.", "r²SCAN+rVV10 single point with band energies (80 atoms, 1 k-point, bands at 1 k-point): 22 s on 16 vCPUs (AMD EPYC).", "The learned potential PET-MAD, relaxations of the shaken end members, with the choice of their supercell (80 atoms): 53 s on 4 vCPUs (AMD EPYC).", "HSE06 single point with band energies, 4 runs (8 atoms, bands at 4 k-points): from 21 s (10 k-points) to 31 s (75 k-points) on 16 vCPUs (AMD EPYC), summing to 1.8 min.", "icet and the learned potential PET-MAD, search for a special quasirandom structure, and its relaxation to start DFT from (80 atoms): 32 s on 4 vCPUs (AMD EPYC).", "r²SCAN+rVV10+SOC single point with band energies, 2 runs (8 atoms, 10 k-points, bands at 4 k-points): 20 to 26 s each on 4 vCPUs (AMD EPYC).", "HSE06 single point with unfolded bands (80 atoms, 1 k-point, bands at 1 k-point): 19 min on 32 vCPUs (AMD EPYC).", "Together these used 12 vCPU-hours.", "Of these, the runs added for a random alloy's supercell (methods run: r²SCAN+rVV10, a learned potential, HSE06, r²SCAN+rVV10+SOC) used 12 vCPU-hours.", "A calculation may also rest on runs that weren't added for it.", "Its runs, timed or not, include those on its pure end members."]}}